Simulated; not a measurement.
{"formula": "Cs3Mg2CdF9", "space_group": "P-3m1", "property": "orbital make-up of the electronic states", "method": {"name": "r²SCAN, with Löwdin's projections of the states", "program": "our DFT code", "known_error": "In our tests on 61 crystals, our DFT code and VASP agreed within 0.05 eV on a centre and 1 point on a share nine times in ten, but another choice of orbitals often changes a share by 10 to 60% of itself, and typically moves a centre by 0.1 eV, or by 0.3 for an early metal's d and 0.7 for a metal's p."}, "notes": ["Our DFT code projects the states on free atoms' orbitals, made orthogonal by Löwdin's method, and our own script averages over energy, so counts and shares are approximate.", "A shell's centre is the mean energy of the middle 80% of its filled states, over all its element's atoms, and its marks are the means around their 10% and 90% points. Its count includes its share of the bonds, so a formally empty shell has one too.", "What a shell has below the lowest energy that is counted, as in the 2s bands of N, O and F, is left out, so its count can be short.", "In our tests against measurement (in arXiv:1505.05245 and arXiv:2007.11150), r²SCAN put the d states of Zn and Cd 1.6 to 3.2 eV too high.", "Energies are from the valence-band top, and states are counted down to −12 eV, or −17 for Cs 5p and Cd 4d. A shell may have gaps between its marks, so its centre is a mean and needn't be a level. Weight in a distant band can pull a mark far out, and the centre too.", "The shares of the highest filled and the lowest empty state are means over any states that are degenerate with them. Those within 0.3 eV can differ, since a flatter band nearby can outweigh that state.", "The empty d shell of Cs isn't projected on, so the other atoms' shares take in part of that weight.", "These states are calculated without spin–orbit coupling, which would split Cs 5p.", "The remaining notes are on the crystal's structure and ground state.", "The gap of a halide in r²SCAN is typically 25 to 35% too narrow, by our tests."], "caution": "Some of these results are doubtful; see the notes after them.", "structure": {"cell": {"a": 6.039, "c": 7.413}, "sites": [["Cs", "1a", 0, 0, 0], ["Cs", "2d", "1/3", "2/3", 0.3355], ["Mg", "2d", "1/3", "2/3", 0.8442], ["Cd", "1b", 0, 0, 0.5], ["F", "3e", 0.5, 0, 0], ["F", "6i", 0.176, 0.824, 0.6806]], "relaxed_in": "r²SCAN", "starting_structure": "a calculated one from the Alexandria database"}, "values": {"filled_shells": {"Cs 5p": {"electrons_per_atom": 5.9, "centre_eV": -3.9, "lower_mark_eV": -4.6, "upper_mark_eV": -1.4}, "Cd 4d": {"electrons_per_atom": 10.0, "centre_eV": -4.89, "lower_mark_eV": -5.2, "upper_mark_eV": -2.7}, "F 2p": {"electrons_per_atom": 5.8, "centre_eV": -1.0, "lower_mark_eV": -3.0, "upper_mark_eV": -0.2}}, "shares_within_0.3_eV_of_the_valence_band_top_percent": {"F 2p": 90, "Cd 4d": 2, "the rest": 8}, "shares_within_0.3_eV_of_the_conduction_band_bottom_percent": {"F 2p": 10, "the rest": 90}, "shares_of_the_highest_filled_state_percent": {"F 2p": 88, "Cd 4d": 4, "the rest": 8}, "shares_of_the_lowest_empty_state_percent": {"F 2p": 7, "the rest": 93}}, "ground_state": {"method": "r²SCAN", "program": "our DFT code", "energy_above_hull_meV_per_atom": 26, "magnetic_order": "none"}, "notes_on_the_results": {"notes": ["The highest energy at which Cs 5p holds most of the states is −3.49 eV, with no empty range between that and the next filled states.", "The rest of the states lies in shells that aren't named, such as most elements' outer s, or in no orbital, as between the atoms. At the conduction-band bottom it is so large that the named shells are a poor description. Most metals' empty p shells aren't projected on, so their neighbours' counts and shares take in part of that weight."]}, "run_times": {"this_property": ["Our DFT code, r²SCAN single point with density of states (15 atoms, 100 k-points, 968-point k-mesh for the density of states): 26 s on 16 vCPUs (Intel Xeon)."]}}